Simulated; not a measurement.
{"formula": "RbNa6BiO6", "space_group": "R-3m", "property": "effective masses", "method": {"name": "r²SCAN without spin–orbit coupling or phonons, as the bare bands' conductivity masses, averaged over each edge's carriers at 300 K", "program": "The DFT code and BoltzTraP2 26.3.1", "known_error": "We have no test on bands as narrow as its holes', whose masses depend strongly on the functional, and whose real carriers often hop as small polarons, while in our tests the electrons' masses of 12 semiconductors were 8% off HSE06's."}, "notes": ["A carrier's mass is the harmonic mean over directions.", "The distance to the next band is the least at one k-point, among the states within 0.1 eV of the edge.", "A density-of-states mass gives the effective density of states at 300 K, and can lie under the conductivity mass where a band isn't parabolic.", "The remaining notes are on the crystal's structure and ground state.", "The gap in r²SCAN is typically 20 to 30% too narrow, by our tests."], "structure": {"cell": {"a": 9.463, "c": 7.956}, "sites": [["Rb", "3a", 0, 0, 0], ["Na", "18g", 0.3387, 0, 0.5], ["Bi", "3b", 0, 0, 0.5], ["O", "18h", 0.1081, 0.8919, 0.6572]], "relaxed_in": "r²SCAN", "starting_structure": "a calculated one, made by putting other elements into a structure from the Materials Project or the Crystallography Open Database and relaxing it with the learned potential PET-OMat"}, "values": {"electron_mass_mₑ": 0.39, "electron_density_of_states_mass_mₑ": 0.38, "effective_density_of_conduction_states_at_300_K_per_cm3": 5.9e+18, "conduction_bottom_at": "Γ", "distance_to_the_next_conduction_band_eV": 3.18, "hole_mass_mₑ": 8.3, "hole_masses_by_direction_mₑ": {"in the ab plane": 6.8, "along c": 16}, "hole_density_of_states_mass_mₑ": 7.1, "effective_density_of_valence_states_at_300_K_per_cm3": 4.7e+20, "valence_top_at": "Γ", "distance_to_the_next_valence_band_eV": 0.0}, "ground_state": {"method": "r²SCAN", "program": "dft", "energy_above_hull_meV_per_atom": 36, "magnetic_order": "none"}, "run_times": {"this_property": ["r²SCAN single point with band energies, 3 runs (14 atoms, 54 k-points): from 15 s (bands at 44 k-points) to 21 s (bands at 48 k-points) on 4 vCPUs (Intel Xeon), summing to 54 s.", "r²SCAN single point with band energies, 2 runs (14 atoms, 54 k-points, bands at 320 k-points): 9 to 21 s each on 16 vCPUs (Intel Xeon).", "BoltzTraP2, band interpolation and Boltzmann transport (14 atoms, 7 bands, 126 irreducible k-points): 10 s on 4 vCPUs (Intel Xeon).", "Together these used 12 vCPU-minutes."]}}